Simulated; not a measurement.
{"formula": "La4O4Se2S", "space_group": "Amm2", "property": "vacancy", "of": {"defect": "O vacancy", "site": ["O", "4c", 0.2415, 0, 0.0948], "charge": 0}, "method": {"name": "r²SCAN supercell, relaxed in a fixed cell", "program": "dft", "known_error": "In 25 pure metals the vacancy's energy was 0.3 eV from the measured one on average and up to 1.1 eV off, and O's in twelve oxides 0.8 eV and up to 1.9; no alloy or metallic compound was checked, and of magnetic compounds only two oxides, whose O vacancies were 0.3 and 0.9 eV too high."}, "notes": ["It is in a supercell of 66 atoms that repeats every 12.2 Å.", "In the compound the chemical potential of O is at most its element's, and wherever it is lower, the vacancy costs less by as much.", "Only the neutral defect was calculated, though in a crystal with a gap a charged one may cost less.", "An element's sites are numbered in the order in which the structure lists them.", "The remaining notes are on the crystal's structure and ground state.", "The gap in r²SCAN is typically 20 to 30% too narrow, by our tests."], "values": {"formation_energy_with_its_atom_put_in_its_element_eV": 6.44, "the_same_with_no_atom_moved_eV": 6.99, "element_as": "O₂ molecules", "change_of_net_moment_muB": 0.0}, "structure": {"cell": {"a": 8.497, "b": 4.082, "c": 13.141}, "sites": [["La", "2a", 0, 0, 0], ["La", "2b", 0.5, 0, 0.0249], ["La", "4c", 0.2326, 0, 0.6913], ["O", "2a", 0, 0, 0.5889], ["O", "2b", 0.5, 0, 0.6232], ["O", "4c", 0.2415, 0, 0.0948], ["Se", "4c", 0.3543, 0, 0.3633], ["S", "2a", 0, 0, 0.3149]], "relaxed_in": "r²SCAN", "starting_structure": "a calculated one, made by putting other elements into a structure from the Materials Project or the Crystallography Open Database and relaxing it with the learned potential PET-OMat"}, "ground_state": {"method": "r²SCAN", "program": "dft", "energy_above_hull_meV_per_atom": 2, "magnetic_order": "none"}, "notes_on_the_results": {"notes": ["Of the sites that DFT relaxed, the cheapest is O3. The energy with no atom moved is rough, since it adds the gain by relaxing as found on the relaxation's coarser k-points.", "Relaxing moves the nearest atoms: 4 La by 0.17 to 0.41 Å outwards. The distances that shorten by 0.4 Å or more, to under 3.6 Å, are 2 La–Se from 4.06 to 3.59 Å.", "The crystal's gap in r²SCAN is 1.96 eV, and the vacancy leaves 2.0 electrons in it, about 1.5 eV above the valence band (from 1.1 to 1.9 eV in this cell), and 2.0 empty states in it, about 1.6 eV above the valence band (from 1.1 to 1.9 eV in this cell). Further filled levels lie up to about 0.1 eV above the valence band.", "The final run's finer k-points raised the vacancy's energy by 0.15 eV, which is included. A learned potential (PET-OMat) gave DFT its first guesses, and found no other low minimum by pushing the atoms around this vacancy. From the undistorted crystal, DFT reached the same energy. Also relaxed: O2, 0.16 eV higher (its largest move is Se's 0.35 Å and its highest filled level lies about 1.5 eV above the valence band); O1, 0.19 eV higher (its largest move is Se's 0.25 Å and its highest filled level lies about 1.6 eV above the valence band)."]}, "run_times": {"this_property": ["The learned potential PET-OMat, relaxations of a supercell with a vacancy (65 atoms, 3 defect positions): 37 s on 16 vCPUs (AMD EPYC).", "r²SCAN relaxation in a fixed cell, 6 runs (8 k-points): from 42 s (66 atoms, 6 steps) to 93 s (65 atoms, 13 steps) on 16 vCPUs (AMD EPYC), summing to 6.3 min.", "r²SCAN single point, 14 runs (65 atoms): from 18 s (8 k-points) to 60 s (8 k-points, spin-polarised) on 16 vCPUs (AMD EPYC), summing to 7.9 min.", "r²SCAN single point, 2 runs (11 atoms): 13 s (48 k-points) and 29 s (96 k-points) on 4 vCPUs (AMD EPYC).", "Together these used 4.0 vCPU-hours.", "Its runs, timed or not, include those on the perfect crystal, but not any shared ones behind its element's energy."]}}